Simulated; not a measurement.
{"formula": "Sn", "space_group": "Fd-3m", "property": "the elastic constants, and the bulk, shear and Young's moduli, in a hybrid", "method": {"name": "small strains in a hybrid, starting from the crystal as relaxed in r²SCANh", "program": "dft", "run_in": "r²SCANh", "as_run": ["The DFT code strained the relaxed crystal in r²SCANh. Its stresses are corrected for a coarse k-mesh by runs of r²SCAN. r²SCAN has next to no gap there, so that correction is rough. With unscreened exchange a metal's shear constants may be further off."], "in_general": "The crystal is strained slightly along each independent direction, in the hybrid that relaxed it and its own magnetic order. Each cell's atoms are relaxed on a coarse k-mesh, and r²SCAN's change of stress on a fine one corrects for that, except in a magnetic or correlated insulator, or where a strain nearly closes r²SCAN's gap. The moduli are Hill's means at 0 K. The DFT code relaxes the crystal and each strained cell's atoms, and gives the stresses. Our own scripts combine them and fit the constants."}, "caution": "Some of these results are doubtful; see the notes after them.", "structure": {"origin_choice": 2, "cell": {"a": 6.542}, "sites": [["Sn", "8a", 0.125, 0.125, 0.125]], "relaxed_in": "r²SCANh", "starting_structure": "a measured one from the Crystallography Open Database"}, "values": {"bulk_modulus_in_GPa": 45, "shear_modulus_in_GPa": 28, "Young's_modulus_in_GPa": 69}, "notes_on_the_results": {"notes": ["The DFT code strained the relaxed crystal in r²SCANh. Its stresses are corrected for a coarse k-mesh by runs of r²SCAN. r²SCAN has next to no gap there, so that correction is rough. With unscreened exchange a metal's shear constants may be further off.", "Elastic constants in GPa (atoms relaxed under strains of about 2%): C₁₁ = 71.6, C₁₂ = 32.0, C₄₄ = 35.1.", "A polycrystal, by Hill's mean: bulk modulus 45.2 GPa, shear modulus 27.9 GPa, Young's modulus 69.4 GPa, Poisson's ratio 0.24.", "With 1,000 k-points on the coarse mesh in place of 729, the bulk and shear moduli are 45.2 and 27.8 GPa, and single strains' stiffnesses move by up to 1%.", "Held at the hybrid's lattice and not its own, and with its atoms relaxed, r²SCAN gives a bulk modulus of 45.3 GPa and a shear modulus of 26.0 GPa."], "on_the_method": {"caveats": ["With 1,000 k-points on the coarse mesh in place of 729, the bulk and shear moduli are 45.2 and 27.8 GPa, and single strains' stiffnesses move by up to 1%."]}}, "run_times": {"this_calculation": ["r²SCAN relaxation in a fixed cell for the elastic constants (2 atoms, 18×18×18 k-mesh, 1 step): 13 s on 4 vCPUs (Intel Xeon).", "r²SCAN relaxation in a fixed cell for the elastic constants, 2 runs (2 atoms, 18×18×18 k-mesh, 4 steps): 17 to 42 s each on 16 vCPUs (AMD EPYC).", "r²SCANh relaxation in a fixed cell for the elastic constants, 2 runs (2 atoms, 9×9×9 k-mesh, 3 steps): 3.7 to 3.8 min each on 16 vCPUs (AMD EPYC).", "r²SCAN single point for the elastic constants, 6 runs (2 atoms): from 3 s (10×10×10 k-mesh) to 27 s (18×18×18 k-mesh) on 4 vCPUs, summing to 66 s.", "r²SCANh single point for the elastic constants, 2 runs (2 atoms, 10×10×10 k-mesh): 94 s to 3.6 min each on 16 vCPUs (Intel Xeon).", "Together these used 3.7 vCPU-hours."]}}